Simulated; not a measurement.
{"formula": "Ca3SnTe4", "space_group": "P4/mmm", "property": "electronic permittivity and Born charges", "method": {"name": "HSE06 perturbation theory, with the ions held, on the structure from r²SCAN+rVV10", "program": "dft", "known_error": "In our tests of HSE06 on 19 crystals without moments, the electronic permittivity was typically 2% from the measured one, and at worst 35% too low."}, "notes": ["The indices and the reflectance, at normal incidence, hold well below the gap and above the vibrations, and the polarisability is by Clausius and Mossotti's relation. A single permittivity is a mean over directions, and the single index and the reflectance follow from the mean electronic permittivity. The principal indices are listed lowest first, and the birefringence is their spread.", "Tensors have x along a and y in the plane of a and b, and a Born tensor is that of the atom at its site's listed position, with a row for each direction of the field. An element's sites are numbered in the structure's order.", "The structure's stability wasn't tested in HSE06.", "The values leave out spin–orbit coupling.", "The remaining notes are on the crystal's structure and ground state.", "Without spin–orbit coupling, a narrow gap in r²SCAN+rVV10 of a compound of Sb, Te, Hg or Tl can be too wide as well as too narrow.", "With spin–orbit coupling a gap in r²SCAN+rVV10 is usually too narrow, so it needn't be nearer the real one than the gap without."], "caution": "Some of these results are doubtful; see the notes after them.", "values": {"electronic_permittivity": 11.3, "refractive_index": 3.36, "principal_refractive_indices": [2.747, 3.63, 3.63], "birefringence": 0.883, "reflectance_below_the_gap": 0.293, "electronic_polarisability_Å3_per_formula_unit": 47.4, "electronic_permittivity_tensor": [[13.2, 0, 0], [0, 13.2, 0], [0, 0, 7.55]], "born_charges_e": [{"site": "Ca1", "mean": 2.56, "tensor": [[2.38, 0, 0], [0, 2.38, 0], [0, 0, 2.93]]}, {"site": "Ca2", "mean": 2.16, "tensor": [[2.16, 0, 0], [0, 2.16, 0], [0, 0, 2.17]]}, {"site": "Sn", "mean": 5.93, "tensor": [[7.02, 0, 0], [0, 7.02, 0], [0, 0, 3.77]]}, {"site": "Te1", "mean": -2.47, "tensor": [[-2.3, 0, 0], [0, -2.3, 0], [0, 0, -2.81]]}, {"site": "Te2", "mean": -5.16, "tensor": [[-6.86, 0, 0], [0, -6.86, 0], [0, 0, -1.77]]}, {"site": "Te3", "mean": -2.59, "tensor": [[-2.27, 0, 0], [0, -2.27, 0], [0, 0, -3.23]]}]}, "structure": {"cell": {"a": 4.486, "c": 12.738}, "sites": [["Ca", "1a", 0, 0, 0], ["Ca", "2h", 0.5, 0.5, 0.2498], ["Sn", "1b", 0, 0, 0.5], ["Te", "1c", 0.5, 0.5, 0], ["Te", "1d", 0.5, 0.5, 0.5], ["Te", "2g", 0, 0, 0.2499]], "relaxed_in": "r²SCAN+rVV10", "starting_structure": "a calculated one, made by putting other elements into a structure from the Materials Project or the Crystallography Open Database and relaxing it with the learned potential PET-OMat"}, "ground_state": {"method": "r²SCAN+rVV10", "program": "dft", "energy_above_hull_meV_per_atom": 12, "magnetic_order": "none"}, "notes_on_the_results": {"notes": ["Where the gap without exact exchange is narrow or closed, as it is here, HSE06's electronic permittivity can be far off."]}, "run_times": {"this_property": ["HSE06 single point (8 atoms, 32 k-points): 15 s on 16 vCPUs (Intel Xeon).", "HSE06 DFPT permittivity and Born charges with their ground state (8 atoms, 32 k-points, 576-point k-mesh for the field's response in a reduced basis, 2,400-point k-mesh for the sum of the electric susceptibility, 9-point k-mesh for the exact exchange in that response): 22 min on 32 vCPUs (Intel Xeon).", "Together these used 12 vCPU-hours."]}}